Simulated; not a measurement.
{"formula": "Rb2U3SnS8", "space_group": "R3m", "property": "Mössbauer parameters", "of": {"nucleus": "119Sn"}, "method": {"name": "r²SCAN+rVV10", "program": "dft", "known_error": "In our tests its isomer shifts missed 27 measured ones by 0.12 mm/s on average, and its splittings were typically a quarter off, and too large for tin(II)."}, "notes": ["The parameters are for atoms at rest. Velocities are for the γ ray of 23.87 keV. The splitting has the sign of eQVzz, for the excited level's tabulated quadrupole moment Q of −132 mb (Stone, IAEA, INDC(NDS)-0833, 2021).", "The hyperfine field rests on the calculated magnetic order, leaves out its orbital and dipolar parts, and isn't given as a value. At Sb in Pd₂MnSb it was 15% too large (Phys. Rev. C 13, OSTI 7362589).", "The isomer shift is against CaSnO₃ or SnO₂, from the density at the nucleus by a straight line that is fitted to the measured shifts of 27 sites. How well it ranks similar crystals hasn't been tested.", "Spin–orbit coupling is left out, which can move the gradients at and beside U and Sn. In our tests it moved some heavy elements' by next to nothing, and Bi's in Bi₂Se₃ by over half.", "The gradients are those of the magnetic state, whose order, uneven filling of the orbitals or slight distortion can give a site a gradient or an asymmetry that the structure's symmetry forbids.", "The remaining notes are on the crystal's structure and ground state.", "A partly filled 5f shell has several states in r²SCAN, and a calculation can end in one that is up to 0.1 eV per atom above the lowest, with another gap and another ranking of the magnetic orders.", "The ground state's moments on uranium are the spins alone, without the orbital moments that spin–orbit coupling brings. The real moments on uranium, and their order, may be quite different, or they may vanish.", "r²SCAN puts the filled 5f levels of uranium too high and the empty ones too low, so the real gap may be much wider than r²SCAN's.", "The ground state's two gaps alone don't show whether spin–orbit coupling has inverted the bands.", "r²SCAN+rVV10 can choose the wrong magnetic order, or give one to a crystal that really has none."], "caution": "The crystal's structure or ground state is in some doubt; see the notes after the results.", "structure": {"cell": {"a": 8.094, "c": 23.879}, "sites": [["Rb", "3a", 0, 0, 0], ["Rb", "3a", 0, 0, 0.3605], ["U", "9b", 0.1645, 0.8355, 0.1959], ["Sn", "3a", 0, 0, 0.7542], ["S", "3a", 0, 0, 0.1349], ["S", "3a", 0, 0, 0.5855], ["S", "9b", 0.1637, 0.8363, 0.4662], ["S", "9b", 0.181, 0.819, 0.9212]], "relaxed_in": "r²SCAN+rVV10", "starting_structure": "a calculated one from the Alexandria database"}, "values": {"sites": {"Sn": {"isomer_shift_mm_per_s": 3.26, "quadrupole_splitting_mm_per_s": 0.73, "Vzz_1e21_V_per_m2": -8.82, "asymmetry": 0, "Vzz_axis": "along c", "contact_hyperfine_field_T": null}}}, "ground_state": {"method": "r²SCAN+rVV10", "program": "dft", "energy_above_hull_meV_per_atom": 83, "magnetic_order": "ferromagnetic", "kind_of_order_is_decided_in_this_method": false}, "notes_on_the_results": {"notes": ["At Sn the calculation gives a contact hyperfine field of −6.4 T, counted as positive along the crystal's net spin moment.", "By Löwdin's projections, Sn's valence shell holds 1.79 s and 1.69 p electrons, of which the p orbital along the axis of Vzz holds 0.68 electrons, and the two across it 0.50 each on average. These counts move charge from anions to cations, so they compare only between sites with like neighbours, and to about 0.03 electron. In our tests an imbalance of under 0.2 electron followed the gradient poorly. In a few test crystals an s electron was worth about +3.6 mm/s of shift, and a p electron −0.4.", "The remaining notes are on the crystal's structure and ground state.", "The magnetic order is undecided, since the lowest states are too close to rank with confidence."]}, "run_times": {"this_property": ["r²SCAN+rVV10 single point with electric field gradients (14 atoms, 98 k-points, spin-polarised): 1.7 min on 16 vCPUs (Intel Xeon).", "r²SCAN+rVV10 single point (14 atoms, 98 k-points, spin-polarised): 66 s on 16 vCPUs (AMD EPYC).", "Together these used 45 vCPU-minutes."]}}